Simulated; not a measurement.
{"formula": "OsSbSe", "space_group": "P2_1/c", "property": "band gap under pressure", "method": {"name": "r²SCAN, from cells of slightly less and more volume with the shape and atoms relaxed, at 0 K", "program": "dft", "known_error": "In our tests of r²SCAN on nine mostly stiff crystals without moments, the gap's dE/d ln V was on average 1.0 eV from the measured one and its dE/dP 7 meV per GPa, though a soft crystal's error per GPa can be many times that."}, "notes": ["The slopes leave out spin–orbit coupling, which can change them.", "The remaining notes are on the crystal's structure and ground state.", "The gap in r²SCAN is typically 20 to 30% too narrow, by our tests.", "With spin–orbit coupling a gap in r²SCAN is usually too narrow, so it needn't be nearer the real one than the gap without."], "values": {"gap_slope_with_pressure_meV_per_GPa": 13.1, "gap_slope_with_log_volume_eV": -1.91, "least_direct_gap_slope_with_log_volume_eV": -2.23, "hydrostatic_bulk_modulus_GPa": 146}, "structure": {"cell": {"a": 6.414, "b": 6.338, "c": 6.454, "beta": 112.8}, "sites": [["Os", "4e", 0.2131, 0.0053, 0.2001], ["Sb", "4e", 0.3553, 0.635, 0.121], ["Se", "4e", 0.1502, 0.1331, 0.8175]], "relaxed_in": "r²SCAN", "starting_structure": "a calculated one from the Materials Project"}, "ground_state": {"method": "r²SCAN", "program": "dft", "energy_above_hull_meV_per_atom": 0, "band_gap_eV": 1.24, "band_gap_with_spin_orbit_eV": 1.12, "magnetic_order": "none"}, "notes_on_the_results": {"notes": ["With 2% less and more volume (steps of 0.02 in ln V), and the shape and atoms relaxed, the pressure changes by +3.07 and −2.78 GPa, which is a bulk modulus of 146 GPa. Each 1% of volume changes a by 0.35%, b by 0.30% and c by 0.35%, and the angles too.", "The r²SCAN gap changes by +38 meV when squeezed and by −38 meV when stretched, so dE/d ln V is −1.91 eV and dE/dP is 13.1 meV per GPa.", "The least direct gap changes by +44 meV when squeezed and by −45 meV when stretched, so its dE/d ln V is −2.23 eV and its dE/dP is 15.2 meV per GPa."]}, "run_times": {"this_property": ["r²SCAN relaxation in a fixed cell, 7 runs (12 atoms, 180 k-points): from 14 s (4 steps) to 26 s (5 steps) on 16 vCPUs (AMD EPYC), summing to 2.5 min.", "r²SCAN single point with band energies, 3 runs (12 atoms, 40 k-points, bands at 61 k-points): 19 to 22 s each on 4 vCPUs (AMD EPYC), summing to 62 s.", "Together these used 43 vCPU-minutes."]}}